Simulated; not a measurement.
{"formula": "K2YbI4", "space_group": "I4/mmm", "property": "spin–orbit splittings at the band edges", "method": {"name": "r²SCAN with spin–orbit coupling", "program": "dft", "known_error": "In our tests on 11 semiconductors with no atom heavier than tellurium, r²SCAN's split-off energies were typically 5% under the measured ones (in Carrier and Wei, arXiv:cond-mat/0403409), while its gaps are usually too narrow, and its spin splittings have had only one test against measurement (Sakano et al., arXiv:1205.3005)."}, "notes": ["The bands, and so the gap, were made self-consistent with spin–orbit coupling, with no atom moved.", "The crystal has an inversion, which with time reversal keeps every level twofold, so no band's spins are split.", "The remaining notes are on the crystal's structure and ground state.", "r²SCAN binds trivalent Yb too weakly, by about 0.6 eV for each Yb atom beyond its usual error, and divalent YbCl₂ by 0.4, in our tests against measurement.", "r²SCAN puts ytterbium's filled 4f states too high, so the real gap may be much wider than r²SCAN's.", "With spin–orbit coupling a gap in r²SCAN+rVV10 is usually too narrow, so it needn't be nearer the real one than the gap without."], "structure": {"cell": {"a": 6.007, "c": 17.688}, "sites": [["K", "4e", 0, 0, 0.3651], ["Yb", "2a", 0, 0, 0], ["I", "4c", 0, 0.5, 0], ["I", "4e", 0, 0, 0.1733]], "relaxed_in": "r²SCAN+rVV10", "starting_structure": "a calculated one from the Alexandria database"}, "values": {"r²SCAN_gap_without_the_coupling_eV": 1.0, "r²SCAN_gap_with_the_coupling_eV": 0.46, "valence_top_at": "Γ", "conduction_bottom_at": "Γ", "valence_spin_splitting_meV": 0, "valence_spin_splitting_coefficient_α_eV_Å": 0, "conduction_spin_splitting_meV": 0, "conduction_spin_splitting_coefficient_α_eV_Å": 0}, "ground_state": {"method": "r²SCAN+rVV10", "program": "dft", "energy_above_hull_meV_per_atom": 92, "magnetic_order": "none"}, "notes_on_the_results": {"notes": ["Without the coupling, neither edge is a threefold level that lies clear of the other bands, so no split-off energy is given."]}, "run_times": {"this_property": ["r²SCAN single point, 2 runs (7 atoms): 14 s (32 k-points) and 19 s (147 k-points) on 4 vCPUs (Intel Xeon).", "r²SCAN single point with band energies, 2 runs (7 atoms, 32 k-points): 13 s (bands at 4 k-points) and 25 s (bands at 39 k-points) on 4 vCPUs (Intel Xeon).", "r²SCAN+SOC single point with band energies (7 atoms, 32 k-points, with a search for the band edges over many further k-points): 6 s on 16 vCPUs (AMD EPYC).", "Together these used 6.3 vCPU-minutes."]}}